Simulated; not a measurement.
{"formula": "RuSn2", "space_group": "I4/mcm", "property": "core-level binding energy in X-ray photoemission", "of": {"line": "Sn 3d5/2"}, "method": {"name": "HSE06 without the valence electrons' spin–orbit coupling, with a core electron lifted to the Fermi level on one atom in a supercell of 24 atoms, and the valence electrons relaxed (ΔSCF)", "program": "dft", "known_error": "In our tests without moments, this calculation in HSE06 put 15 measured lines of elements past Ti too low by 0.4 to 2.8 eV, so only differences between one element's crystals should be set against measurements."}, "notes": ["The energies are the calculation's own, with no measured line to set their scale. In the supercell, the DFT code's search for a lower state of the electrons was off. Satellites, vibrations and surfaces are left out."], "structure": {"cell": {"a": 6.381, "c": 5.767}, "sites": [["Ru", "4a", 0, 0, 0.25], ["Sn", "8h", 0.1634, 0.6634, 0]], "relaxed_in": "r²SCAN", "starting_structure": "a calculated one from the Materials Project"}, "values": {"binding_energy_from_the_fermi_level_eV": 482.18, "counted_from": "the Fermi level"}, "ground_state": {"method": "r²SCAN", "program": "dft", "energy_above_hull_meV_per_atom": 68, "magnetic_order": "none"}, "notes_on_the_results": {"notes": ["The same calculation in plain r²SCAN gives 484.68 eV. Part of that difference is the core's own, and alike in all of the element's crystals."]}, "run_times": {"this_property": ["HSE06 single point (6 atoms, 300 k-points): 19 min on 16 vCPUs (AMD EPYC).", "HSE06 ΔSCF core-level binding energy from a ground state and a spin-polarised core-hole run (24 atoms, 75 k-points): 15 min on 32 vCPUs (AMD EPYC).", "r²SCAN single point (6 atoms, 300 k-points): 4 s on 4 vCPUs (AMD EPYC).", "r²SCAN ΔSCF core-level binding energy from a ground state and a spin-polarised core-hole run (24 atoms, 75 k-points): 2.0 min on 16 vCPUs (Intel Xeon).", "Together these used 14 vCPU-hours."]}}